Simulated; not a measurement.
{"formula": "Ti6Rh5Au", "space_group": "Immm", "property": "Bader charges", "method": {"name": "r²SCAN, with Bader's analysis of the density", "program": "our DFT code", "known_error": "In our tests on over 100 crystals, our DFT code's and VASP's mean charges of an element differed by 0.01 e in the median, and by about 0.3 e at most, in perchlorates, where our DFT code's match a calculation with all the electrons."}, "notes": ["Sites are numbered by element in the order of the structure's list, and are given only where an element's atoms differ by 0.05 e or more.", "A Bader charge is not an oxidation state: in a salt it's usually smaller, and in an alloy it also counts how the atoms share the space.", "Our own script averages the atoms' charges, and gives any maximum of the density on a bond between two like atoms of a non-metal or metalloid to those atoms.", "Electrons between the atoms, as in an electride, count as an atom's unless the density has a maximum there.", "The values leave out spin–orbit coupling."], "caution": "The crystal's structure or ground state is in some doubt; see the notes after the results.", "structure": {"cell": {"a": 4.101, "b": 7.156, "c": 12.29}, "sites": [["Ti", "4g", 0, 0.2347, 0], ["Ti", "8l", 0, 0.2572, 0.3304], ["Rh", "2b", 0, 0.5, 0.5], ["Rh", "4i", 0, 0, 0.1696], ["Rh", "4j", 0.5, 0, 0.3372], ["Au", "2c", 0.5, 0.5, 0]], "relaxed_in": "r²SCAN", "starting_structure": "a calculated one from the Alexandria database"}, "values": {"mean_charges_e": {"Ti": 1.38, "Rh": -1.37, "Au": -1.45}, "charges_of_unlike_sites_e": {"Rh1": -1.48, "Rh2": -1.41, "Rh3": -1.26}, "mean_basin_volumes_Å3": {"Ti": 9.9, "Rh": 19.8, "Au": 21.7}}, "ground_state": {"method": "r²SCAN", "program": "our DFT code", "energy_above_hull_meV_per_atom": 48, "magnetic_order": "antiferromagnetic"}, "notes_on_the_results": {"notes": ["The remaining notes are on the crystal's structure and ground state.", "DFT often gives a metal weak moments that the real one lacks, so this one's may not be real."]}, "run_times": {"this_property": ["Our DFT code, r²SCAN single point with Bader charges (24 atoms, 240 k-points, spin-polarised): 2.1 min on 16 vCPUs (Intel Xeon)."]}}